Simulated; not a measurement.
{"formula": "MgZrBi", "space_group": "P4/nmm", "property": "plasma frequency and Fermi velocity", "method": {"name": "r²SCAN", "program": "The DFT code and BoltzTraP2 26.3.1", "known_error": "In our tests on 28 metals, its plasma frequencies missed the measured ones by 13% in the median and were mostly too high, most of all in the magnets Fe and FeSn, at 1.7 and 2.6 times the measured."}, "notes": ["BoltzTraP2 interpolated the bands from 858 irreducible k-points. The sums over the Fermi surface are at 300 K, without spin–orbit coupling. The plasma frequency is Drude's, unscreened. All electrons are taken to have one mean free path λ, which isn't calculated. Correlations that make electrons heavier are left out."], "structure": {"origin_choice": 2, "cell": {"a": 4.405, "c": 7.555}, "sites": [["Mg", "2c", 0.25, 0.25, 0.3106], ["Zr", "2a", 0.75, 0.25, 0], ["Bi", "2c", 0.25, 0.25, 0.7045]], "relaxed_in": "r²SCAN", "starting_structure": "a calculated one from the Alexandria database"}, "values": {"plasma_frequency_eV": 2.89, "rms_fermi_velocity_1e5_m_per_s": 5.75, "resistivity_times_mean_free_path_1e-16_ohm_m2": 34.5, "lowest_plasma_frequency_eV": 0.66, "highest_plasma_frequency_eV": 3.5, "resistivity_times_mean_free_path_along_best_axis_1e-16_ohm_m2": 23.5, "resistivity_times_mean_free_path_along_worst_axis_1e-16_ohm_m2": 576}, "ground_state": {"method": "r²SCAN", "program": "dft", "energy_above_hull_meV_per_atom": 0, "magnetic_order": "none"}, "notes_on_the_results": {"notes": ["The plasma frequency is 3.50 eV in the ab plane and 0.66 along c, with a root mean square of 2.89. On their own k-mesh, these sums have 0.24 states per eV and atom at the Fermi level.", "The resistivity times λ is 23.5 × 10⁻¹⁶ Ω m² in the ab plane and 576 along c, with a harmonic mean of 34.5."]}, "run_times": {"this_property": ["r²SCAN single point with band energies, 2 runs (6 atoms, 294 k-points): 13 s (bands at 60 k-points) and 14 s (bands at 147 k-points) on 4 vCPUs (AMD EPYC).", "r²SCAN single point with band energies, 5 runs (6 atoms, 294 k-points): from 8 s (bands at 320 k-points) to 12 s (bands at 858 k-points) on 16 vCPUs (AMD EPYC), summing to 48 s.", "BoltzTraP2, band interpolation and Boltzmann transport, 4 runs (6 atoms, 4 bands): from 5 s (60 irreducible k-points) to 9 s (858 irreducible k-points) on 4 vCPUs (AMD EPYC), summing to 25 s.", "Together these used 16 vCPU-minutes."]}}